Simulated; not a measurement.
{"formula": "CaNi2Ga2", "space_group": "I4/mmm", "property": "Bader charges", "method": {"name": "r²SCAN, with Bader's analysis of the density", "program": "our DFT code", "known_error": "In our tests on over 100 crystals, our DFT code's and VASP's mean charges of an element differed by 0.01 e in the median, and by about 0.3 e at most, in perchlorates, where our DFT code's match a calculation with all the electrons."}, "notes": ["A Bader charge is not an oxidation state: in a salt it's usually smaller, and in an alloy it also counts how the atoms share the space.", "Our own script averages the atoms' charges, and gives any maximum of the density on a bond between two like atoms of a non-metal or metalloid to those atoms.", "Electrons between the atoms, as in an electride, count as an atom's unless the density has a maximum there."], "caution": "The crystal's structure or ground state is in some doubt; see the notes after the results.", "structure": {"cell": {"a": 3.997, "c": 10.356}, "sites": [["Ca", "2a", 0, 0, 0], ["Ni", "4d", 0, 0.5, 0.25], ["Ga", "4e", 0, 0, 0.3709]], "relaxed_in": "r²SCAN", "starting_structure": "a calculated one from the Alexandria database"}, "values": {"mean_charges_e": {"Ca": 1.4, "Ni": -0.44, "Ga": -0.26}, "mean_basin_volumes_Å3": {"Ca": 13.5, "Ni": 16.0, "Ga": 18.7}}, "ground_state": {"method": "r²SCAN", "program": "our DFT code", "energy_above_hull_meV_per_atom": 52, "magnetic_order": "antiferromagnetic", "kind_of_order_is_decided_in_this_method": false}, "notes_on_the_results": {"notes": ["The remaining notes are on the crystal's structure and ground state.", "The magnetic order is undecided, since the lowest states are too close to rank with confidence. DFT often gives a metal weak moments that the real one lacks, so this one's may not be real."]}, "run_times": {"this_property": ["Our DFT code, r²SCAN single point with Bader charges (10 atoms, 576 k-points, spin-polarised): 16 s on 16 vCPUs (Intel Xeon)."]}}